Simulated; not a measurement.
{"formula": "Ti8VSb2", "space_group": "Immm", "property": "Bader charges", "method": {"name": "r²SCAN, with Bader's analysis of the density", "program": "our DFT code", "known_error": "In our tests on over 100 crystals, our DFT code's and VASP's mean charges of an element differed by 0.01 e in the median, and by about 0.3 e at most, in perchlorates, where our DFT code's match a calculation with all the electrons."}, "notes": ["Sites are numbered by element in the order of the structure's list, and are given only where an element's atoms differ by 0.05 e or more.", "A Bader charge is not an oxidation state: in a salt it's usually smaller, and in an alloy it also counts how the atoms share the space.", "Our own script averages the atoms' charges, and gives any maximum of the density on a bond between two like atoms of a non-metal or metalloid to those atoms.", "Electrons between the atoms, as in an electride, count as an atom's unless the density has a maximum there.", "The values leave out spin–orbit coupling.", "The remaining notes are on the crystal's structure and ground state.", "r²SCAN can give a metal moments that are too large, or that the real one lacks, and can choose the wrong order."], "values": {"mean_charges_e": {"Ti": 0.58, "V": -0.91, "Sb": -1.87}, "charges_of_unlike_sites_e": {"Ti1": 0.56, "Ti2": 0.7, "Ti3": 0.53}, "mean_basin_volumes_Å3": {"Ti": 14.3, "V": 18.6, "Sb": 30.0}}, "structure": {"cell": {"a": 4.709, "b": 6.238, "c": 13.158}, "sites": [["Ti", "4g", 0, 0.2564, 0], ["Ti", "4i", 0, 0, 0.1679], ["Ti", "8l", 0, 0.2316, 0.3678], ["V", "2b", 0, 0.5, 0.5], ["Sb", "4j", 0.5, 0, 0.3123]], "relaxed_in": "r²SCAN", "starting_structure": "a calculated one from the Alexandria database"}, "ground_state": {"method": "r²SCAN", "program": "our DFT code", "energy_above_hull_meV_per_atom": 79, "magnetic_order": "antiferromagnetic"}, "run_times": {"this_property": ["Our DFT code, r²SCAN single point with Bader charges (22 atoms, 240 k-points, spin-polarised): 71 s on 16 vCPUs (AMD EPYC)."]}}